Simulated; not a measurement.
{"formula": "Pd2BiSb", "space_group": "P-6m2", "property": "electric field gradients and quadrupole couplings", "method": {"name": "r²SCAN", "program": "our DFT code", "known_error": "In our tests on 74 crystals, 83 quadrupole couplings of various elements lay typically 10% from the measured ones, and within 25% four times in five, though small ones can be far off."}, "notes": ["The gradients are for atoms at rest. Vzz is the tensor's principal value of largest size. A coupling is the size of eQVzz/h, for the isotope's tabulated quadrupole moment Q (Stone, IAEA, INDC(NDS)-0833, 2021, and for Bi arXiv:2503.19488). The gradients are calculated with harder PAW data than usual, which can change the gradients at elements other than Bi by about a tenth.", "Spin–orbit coupling is left out, which can move the gradients at and beside Bi and Sb. In our tests it moved some heavy elements' by next to nothing, and Bi's in Bi₂Se₃ by over half.", "The gradient at Pd is what is left of large parts that cancel. In our repeats of gradients over 0.3 × 10²¹ V/m² that passed our other checks, our DFT code's and VASP's sizes differed by over a quarter at 3 of 36 sites of Pd and 12 of 55 of Pt."], "caution": "Some of these results are doubtful; see the notes after them.", "structure": {"cell": {"a": 4.18, "c": 5.723}, "sites": [["Pd", "2g", 0, 0, 0.257], ["Bi", "1c", "1/3", "2/3", 0], ["Sb", "1f", "2/3", "1/3", 0.5]], "relaxed_in": "r²SCAN", "starting_structure": "a calculated one from the Alexandria database"}, "values": {"sites": {"Pd": {"Vzz_1e21_V_per_m2": -5.07, "asymmetry": 0.0, "isotope": "105Pd", "quadrupole_coupling_size_MHz": 80.8, "highest_NQR_line_MHz": 24.3}, "Bi": {"Vzz_1e21_V_per_m2": 13.1, "asymmetry": 0.0, "Vzz_axis": "along c", "isotope": "209Bi", "quadrupole_coupling_size_MHz": 134, "highest_NQR_line_MHz": 22.3}, "Sb": {"Vzz_1e21_V_per_m2": 2.43, "asymmetry": 0.0, "isotope": "121Sb", "quadrupole_coupling_size_MHz": 32.0, "highest_NQR_line_MHz": 9.59}}}, "ground_state": {"method": "r²SCAN", "program": "our DFT code", "energy_above_hull_meV_per_atom": 12, "magnetic_order": "none"}, "notes_on_the_results": {"notes": ["By Löwdin's projections, Bi's p orbital along the axis of Vzz holds 1.02 electrons, and the two across it 1.06 each on average. These counts move charge from anions to cations, so they compare only between sites with like neighbours, and to about 0.03 electron. In our tests an imbalance of under 0.2 electron followed the gradient poorly.", "At Pd and Sb, a coarser mesh of k-points may change the gradient by up to a quarter, or by 0.04 × 10²¹ V/m² where it is small.", "The remaining notes are on the crystal's structure and ground state.", "The crystal's relaxation moved far from the starting structure.", "The crystal's relaxation began in space group Pmn2_1 with 8 atoms in the primitive cell, and ended within 0.03 Å of the higher symmetry of space group P-6m2.", "The crystal lies 12 meV per atom above another structure of this formula, one from Alexandria in space group Pbcm."]}, "run_times": {"this_property": ["Our DFT code, r²SCAN single point with electric field gradients (4 atoms, 14,580 k-points, 800 eV cutoff): 65 s on 16 vCPUs (Intel Xeon).", "Our DFT code, r²SCAN single point with electric field gradients (4 atoms, 5,600 k-points, 800 eV cutoff): 1.9 min on 4 vCPUs (Intel Xeon).", "Our DFT code, r²SCAN single point (4 atoms, 3,072 k-points): 22 s on 4 vCPUs (AMD EPYC).", "Together these used 26 vCPU-minutes."]}}